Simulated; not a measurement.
{"title": "Pt dissolved in Ru₂Al₃", "series": ["Guests in Ru₂Al₃, on the Al site", "Guests in Ru₂Al₃, on the Ru site", "Pt in intermetallic compounds, on a host atom's site"], "method": "Plane-wave PAW DFT in our DFT code, in a neutral periodic cell of the ideal crystal, of fixed size, at 0 K, with no zero-point energy or spin–orbit coupling. The learned potential PET-MAD-S 1.6 proposed starting structures, and gives none of the values. r²SCAN relaxed them with quicker settings: a 2×2×2 k-mesh, a smearing of 0.2 eV, coarser grids, larger cores for a host's late metals, and plane waves that fade out around 390 eV. r²SCAN's energies are single points at those structures, on a 5×5×5 mesh (interpolated from a coarser one) with that cutoff at 570 eV and a search for lower electronic and magnetic states, and are extrapolated from a smearing of 0.1 eV to none. PBEsol, RPBE and optB86b-vdW gave single points on the coarse mesh, with spin only where r²SCAN has moments and with those structures stretched to each one's own lattice, and take r²SCAN's correction for the mesh.", "definitions": "A solution energy is that of putting one guest atom in the crystal, and is positive where that costs energy. The guest comes from face-centred cubic Pt. A removed host atom goes to a reservoir at either of two limits. Each is where the host meets that pure element (hexagonal close-packed Ru; face-centred cubic Al) or, if that comes first, where the other element's vacancies cost nothing. Each method has its own limits, which are named as in r²SCAN. These are outer bounds, which ignore antisites, the host's other compounds and any that the guest would form. A relaxation volume is by how much the defect would swell the crystal at a fixed shape (which the bulk modulus also assumes), from the cell's pressure. The strain energy is roughly what that swelling would take off the solution energy, and hasn't been taken off. A route's highest saddle includes the making of any vacancy, and so is its activation energy in equilibrium, along its easiest direction. Routes and sites that aren't listed aren't compared, and may be lower.", "known_errors": "These solution energies haven't been checked against measurements. In compounds, activation energies were on average 51% off the measured ones, and 9 of 10 were too high. That misses our mark for the values. In tests, a final mesh 1.6 times as dense moved 9 solution energies by 0.03 eV on average (0.9% of their size, and 0.06 eV at most). Cells of twice the size moved 15 solution energies by 0.05 eV on average (1.4% of their size, and 0.19 eV at most). VASP in our DFT code's place moved 9 solution energies by 0.01 eV on average (0.3% of their size, and 0.03 eV at most).", "doubts": ["Some of these results are doubtful; see the notes after them."], "host": {"name": "Ru₂Al₃", "structure": "Os₂Al₃ type", "space_group": "I4/mmm (139)", "r²SCAN lattice constants, Å": [3.077, 3.077, 14.287], "r²SCAN bulk modulus, GPa": 194, "supercell": "125 sites, at least 13.01 Å from their images", "formation energy, eV per atom": {"r²SCAN": -0.77, "PBEsol": -0.67, "RPBE": -0.67, "optB86b-vdW": -0.67}, "r²SCAN mean Bader charges, e": {"Ru": -2.96, "Al": 1.97}, "r²SCAN chemical potentials, in eV from the pure elements'": {"Ru-rich": {"Ru": 0.0, "Al": -1.28}, "Al-rich": {"Ru": -1.92, "Al": 0.0}}}, "sites": {"on the Ru site": {"solution energy, eV": {"against pure Ru": {"r²SCAN": -0.92, "PBEsol": -0.96, "RPBE": -0.84, "optB86b-vdW": -0.88}, "Ru-rich": {"r²SCAN": -0.92, "PBEsol": -0.96, "RPBE": -0.84, "optB86b-vdW": -0.88}, "Al-rich": {"r²SCAN": -2.83, "PBEsol": -2.63, "RPBE": -2.52, "optB86b-vdW": -2.55}}, "agreement": "r²SCAN, PBEsol, RPBE and optB86b-vdW put its value against pure Ru from -0.96 to -0.84 eV, a spread of 13% of r²SCAN's value.", "in r²SCAN": {"guest's nearest atoms' distances, Å": {"Al": [2.57, 2.57, 2.57, 2.57, 2.71, 2.71, 2.71, 2.71, 2.9], "Ru": [2.99, 3.04, 3.04, 3.04, 3.05]}, "guest's Bader charge, e": -2.8, "guest's Bader volume, Å³": 26.2, "guest's moment, μB": 0.0, "relaxation volume, Å³": 1.5, "those distances in the perfect crystal, Å": {"Al": [2.51, 2.51, 2.51, 2.51, 2.65, 2.65, 2.65, 2.65, 2.86], "Ru": [3.02, 3.08, 3.08, 3.08, 3.08]}, "guest's distance from the site, Å": 0.01, "largest move of a host atom, Å": 0.06, "strain energy of the fixed cell, eV": 0.0, "atoms around the guest (x y z from it, Å)": "Al 1.57 1.57 1.28; Al -1.58 1.57 1.28; Al 1.57 -1.58 1.28; Al -1.58 -1.58 1.28; Al -1.57 1.57 -1.55; Al 1.57 1.57 -1.55; Al 1.57 -1.57 -1.55; Al -1.57 -1.57 -1.55; Al 0.00 0.00 2.90; Ru 0.00 0.00 -2.99; Ru 0.00 3.04 0.00; Ru 3.04 0.00 0.00; Ru -3.04 0.00 -0.01; Ru 0.00 -3.05 0.00"}}, "on the Al site": {"solution energy, eV": {"against pure Al": {"r²SCAN": 1.58, "PBEsol": 1.37, "RPBE": 1.32, "optB86b-vdW": 1.36}, "Ru-rich": {"r²SCAN": 0.3, "PBEsol": 0.25, "RPBE": 0.2, "optB86b-vdW": 0.24}, "Al-rich": {"r²SCAN": 1.58, "PBEsol": 1.37, "RPBE": 1.32, "optB86b-vdW": 1.36}}, "agreement": "r²SCAN, PBEsol, RPBE and optB86b-vdW put its value against pure Al from 1.32 to 1.58 eV, a spread of 16% of r²SCAN's value.", "in r²SCAN": {"guest's nearest atoms' distances, Å": {"Al": [2.53, 2.53, 2.53, 2.54, 3.01, 3.02, 3.04, 3.04, 3.07], "Ru": [2.71, 2.71, 2.71, 2.72, 2.89]}, "guest's Bader charge, e": -2.14, "guest's Bader volume, Å³": 22.7, "guest's moment, μB": 0.0, "relaxation volume, Å³": 2.2, "those distances in the perfect crystal, Å": {"Ru": [2.51, 2.51, 2.51, 2.51, 2.86], "Al": [2.7, 2.7, 2.7, 2.7, 2.77, 3.08, 3.08, 3.08, 3.08]}, "guest's distance from the site, Å": 0.26, "largest move of a host atom, Å": 0.28, "strain energy of the fixed cell, eV": 0.0, "atoms around the guest (x y z from it, Å)": "Al 1.47 1.47 -1.44; Al -1.48 1.47 -1.43; Al 1.47 -1.49 -1.43; Al -1.48 -1.49 -1.43; Ru 1.54 1.53 1.63; Ru -1.55 1.53 1.62; Ru 1.53 -1.55 1.62; Ru -1.54 -1.55 1.61; Ru -0.01 -0.01 -2.89; Al -0.01 3.00 0.29; Al 3.01 -0.01 0.29; Al -3.02 -0.01 0.28; Al 0.00 -3.03 0.28; Al -0.01 -0.01 3.07", "each Wyckoff site's energy over the lowest, with the quicker settings, eV": [["2a", 0.05], ["4e", 0.0]]}}}, "compared": {"Ru-rich": {"lowest of these sites": {"r²SCAN": "Ru site", "PBEsol": "Ru site", "RPBE": "Ru site", "optB86b-vdW": "Ru site"}, "each route's highest saddle over the guest on its lowest site, eV": {"by Ru vacancies": {"r²SCAN": 5.85, "PBEsol": 5.62, "RPBE": 5.28, "optB86b-vdW": 5.45}, "by Al vacancies": {"r²SCAN": 3.98, "PBEsol": 3.95, "RPBE": 3.47, "optB86b-vdW": 3.67}}, "lowest of these routes": {"r²SCAN": "by Al vacancies", "PBEsol": "by Al vacancies", "RPBE": "by Al vacancies", "optB86b-vdW": "by Al vacancies"}}, "Al-rich": {"lowest of these sites": {"r²SCAN": "Ru site", "PBEsol": "Ru site", "RPBE": "Ru site", "optB86b-vdW": "Ru site"}, "each route's highest saddle over the guest on its lowest site, eV": {"by Ru vacancies": {"r²SCAN": 3.94, "PBEsol": 3.94, "RPBE": 3.6, "optB86b-vdW": 3.78}, "by Al vacancies": {"r²SCAN": 8.45, "PBEsol": 7.86, "RPBE": 7.4, "optB86b-vdW": 7.57}}, "lowest of these routes": {"r²SCAN": "by Ru vacancies", "PBEsol": "by Ru vacancies", "RPBE": "by Ru vacancies", "optB86b-vdW": "by Ru vacancies"}}}, "notes_on_the_results": {"doubts": ["The route by Ru vacancies has doubts, which its own record lists.", "The route by Al vacancies has doubts, which its own record lists."]}, "run_times": ["r²SCAN relaxation of the perfect supercell, in our DFT code (125 atoms): 48 s on 16 vCPUs (AMD EPYC).", "r²SCAN single points at the full cutoff, on the fine mesh with a search for lower electronic states, and on the coarse mesh, in our DFT code, 3 runs (125 atoms): 34 to 38 s each on one H100.", "single points in PBEsol, RPBE, optB86b-vdW, in our DFT code, 3 runs (125 atoms): 10 to 14 s each on one H100.", "relaxations of a reference crystal or molecule in each functional, in our DFT code, 8 runs (1 to 5 atoms): 6 to 97 s each on 8 vCPUs (AMD EPYC, AMD EPYC 9755, Intel Xeon 6975P-C).", "a search for single sites' forms with the learned potential PET-MAD-S 1.6, which only proposes structures, 2 runs (125 atoms): 117 to 372 s each on 4 vCPUs (AMD EPYC).", "r²SCAN relaxations of one site, in our DFT code, 2 runs (125 atoms): 58 to 134 s each on 8 vCPUs (AMD EPYC 9755, Intel Xeon 6975P-C)."]}